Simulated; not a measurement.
{"formula": "NaLi3Si6", "space_group": "Pnma", "property": "phonon spectrum", "method": {"name": "harmonic phonons by finite displacements in r²SCAN", "program": "The DFT code for the forces and phonopy 4.13 for the interpolation, with our own scripts for the force constants and sums", "known_error": "In our tests of r²SCAN on insulators without moments, the highest optical frequency at Γ, without any longitudinal shift, was typically 1.3% from the measured one (91 crystals) and the entropy at 298 K 1.2% (62), with nine in ten within about 6 and 4%, but one soft polar mode was 30% too low."}, "notes": ["The force constants are from frozen waves at 8 distinct wavevectors, on a superlattice that is at least 7 Å across. The softest waves were calculated again with more k-points.", "On a superlattice under 10 Å across the displacements may be off by 5% or more, since it has few of the long waves on which they rest.", "The sums over the modes are given whether or not the crystal survives to each temperature, and leave out anharmonicity and thermal expansion.", "An instability between the calculated wavevectors could be missed, as could a weak one to a uniform strain.", "The Debye temperature is that of a Debye spectrum with the same mean frequency, and can lie far from the usual one, which rests on the sound waves.", "Wavevectors q are in the reciprocal axes of the conventional cell."], "caution": "Some of these results are doubtful; see the notes after them.", "values": {"has_imaginary_modes": false, "highest_frequency_cm-1": 457, "optical_frequencies_at_gamma_cm-1": [67, 72, 88, 93, 101, 108, 114, 116, 117, 120, 121, 122, 122, 123, 129, 133, 134, 136, 140, 143, 147, 149, 150, 153, 154, 155, 156, 156, 157, 162, 164, 168, 170, 171, 173, 176, 187, 193, 195, 198, 200, 201, 207, 209, 210, 214, 214, 216, 224, 242, 244, 255, 257, 269, 269, 271, 276, 276, 285, 285, 295, 295, 301, 303, 311, 311, 312, 312, 315, 316, 320, 322, 325, 335, 337, 337, 340, 346, 347, 347, 357, 359, 366, 368, 369, 376, 381, 384, 386, 388, 389, 403, 403, 403, 404, 414, 417, 418, 420, 424, 427, 427, 429, 430, 432, 432, 432, 439, 439, 446, 446, 450, 452, 452, 453, 454, 457], "frequencies_at_zone_boundary_cm-1": {"q = (1/2, 0, 0)": [39, 39, 44, 44, 62, 62, 106, 106, 108, 108, 114, 114, 119, 119, 125, 125, 125, 125, 132, 132, 139, 139, 148, 148, 148, 148, 152, 152, 159, 159, 159, 159, 161, 161, 170, 170, 173, 173, 188, 188, 190, 190, 198, 198, 202, 202, 209, 209, 215, 215, 222, 222, 246, 246, 254, 254, 269, 269, 271, 271, 282, 282, 294, 294, 295, 295, 310, 310, 312, 312, 316, 316, 317, 317, 327, 327, 335, 335, 340, 340, 342, 342, 355, 355, 365, 365, 367, 367, 382, 382, 384, 384, 388, 388, 403, 403, 403, 403, 416, 416, 418, 418, 427, 427, 427, 427, 432, 432, 432, 432, 439, 439, 446, 446, 452, 452, 452, 452, 456, 456], "q = (0, 0, 1/2)": [70, 70, 70, 70, 85, 85, 86, 86, 106, 106, 108, 108, 111, 111, 124, 124, 126, 126, 134, 134, 141, 141, 148, 148, 150, 150, 153, 153, 159, 159, 162, 162, 165, 165, 172, 172, 182, 182, 185, 185, 191, 191, 195, 195, 200, 200, 210, 210, 211, 211, 212, 212, 236, 236, 262, 262, 269, 269, 271, 271, 281, 281, 294, 294, 294, 294, 310, 310, 313, 313, 315, 315, 315, 315, 329, 329, 335, 335, 345, 345, 347, 347, 355, 355, 358, 358, 376, 376, 381, 381, 383, 383, 389, 389, 403, 403, 404, 404, 413, 413, 421, 421, 426, 426, 429, 429, 429, 429, 433, 433, 434, 434, 450, 450, 450, 450, 453, 453, 455, 455], "q = (1/2, 0, 1/2)": [71, 71, 76, 76, 78, 78, 85, 85, 111, 111, 116, 116, 116, 116, 120, 120, 124, 124, 125, 125, 140, 140, 146, 146, 152, 152, 155, 155, 160, 160, 161, 161, 167, 167, 168, 168, 184, 184, 186, 186, 191, 191, 195, 195, 200, 200, 209, 209, 211, 211, 212, 212, 241, 241, 254, 254, 269, 269, 277, 277, 278, 278, 294, 294, 294, 294, 313, 313, 314, 314, 314, 314, 315, 315, 327, 327, 338, 338, 342, 342, 348, 348, 354, 354, 358, 358, 378, 378, 379, 379, 383, 383, 388, 388, 403, 403, 404, 404, 412, 412, 422, 422, 426, 426, 429, 429, 429, 429, 433, 433, 433, 433, 450, 450, 450, 450, 454, 454, 454, 454], "q = (0, 1/2, 0)": [105, 105, 106, 106, 118, 118, 122, 122, 130, 130, 137, 137, 138, 138, 139, 139, 145, 145, 151, 151, 156, 156, 163, 163, 171, 171, 172, 172, 175, 175, 176, 176, 182, 182, 186, 186, 192, 192, 195, 195, 197, 197, 206, 206, 214, 214, 215, 215, 223, 223, 231, 231, 260, 260, 262, 262, 275, 275, 276, 276, 281, 281, 294, 294, 295, 295, 304, 304, 312, 312, 314, 314, 326, 326, 334, 334, 339, 339, 342, 342, 347, 347, 352, 352, 360, 360, 367, 367, 380, 380, 381, 381, 385, 385, 389, 389, 396, 396, 397, 397, 406, 406, 408, 408, 408, 408, 409, 409, 416, 416, 418, 418, 426, 426, 429, 429, 437, 437, 440, 440], "q = (1/2, 1/2, 0)": [105, 105, 105, 105, 120, 120, 120, 120, 135, 135, 135, 135, 138, 138, 138, 138, 144, 144, 144, 144, 161, 161, 161, 161, 172, 172, 172, 172, 176, 176, 176, 176, 183, 183, 183, 183, 195, 195, 195, 195, 199, 199, 199, 199, 215, 215, 215, 215, 228, 228, 228, 228, 261, 261, 261, 261, 275, 275, 275, 275, 291, 291, 291, 291, 293, 293, 293, 293, 315, 315, 315, 315, 330, 330, 330, 330, 343, 343, 343, 343, 347, 347, 347, 347, 364, 364, 364, 364, 381, 381, 381, 381, 387, 387, 387, 387, 397, 397, 397, 397, 406, 406, 406, 406, 409, 409, 409, 409, 417, 417, 417, 417, 428, 428, 428, 428, 438, 438, 438, 438], "q = (1/2, 1/2, 1/2)": [106, 106, 106, 106, 114, 114, 114, 114, 132, 132, 132, 132, 138, 138, 138, 138, 152, 152, 152, 152, 159, 159, 159, 159, 166, 166, 166, 166, 175, 175, 175, 175, 186, 186, 186, 186, 197, 197, 197, 197, 203, 203, 203, 203, 209, 209, 209, 209, 228, 228, 228, 228, 259, 259, 259, 259, 280, 280, 280, 280, 291, 291, 291, 291, 294, 294, 294, 294, 318, 318, 318, 318, 329, 329, 329, 329, 340, 340, 340, 340, 354, 354, 354, 354, 359, 359, 359, 359, 378, 378, 378, 378, 385, 385, 385, 385, 400, 400, 400, 400, 405, 405, 405, 405, 410, 410, 410, 410, 418, 418, 418, 418, 427, 427, 427, 427, 437, 437, 437, 437], "q = (0, 1/2, 1/2)": [107, 107, 107, 107, 112, 112, 119, 119, 126, 126, 135, 135, 137, 137, 137, 137, 151, 151, 152, 152, 157, 157, 161, 161, 163, 163, 172, 172, 175, 175, 177, 177, 187, 187, 187, 187, 193, 193, 201, 201, 201, 201, 203, 203, 206, 206, 213, 213, 221, 221, 231, 231, 259, 259, 260, 260, 275, 275, 286, 286, 287, 287, 291, 291, 295, 295, 300, 300, 315, 315, 316, 316, 325, 325, 333, 333, 338, 338, 343, 343, 352, 352, 355, 355, 357, 357, 361, 361, 373, 373, 382, 382, 384, 384, 386, 386, 399, 399, 400, 400, 405, 405, 406, 406, 408, 408, 413, 413, 416, 416, 418, 418, 426, 426, 428, 428, 436, 436, 439, 439]}, "dispersion_cm-1": {"(ζ, 0, 0)": {"ζ = 0": [0, 0, 0, 67, 72, 88, 93, 101, 108, 114, 116, 117, 120, 121, 122, 122, 123, "…", 452, 452, 453, 454, 457], "ζ = 1/4*": [20, 22, 32, 57, 62, 88, 96, 99, 108, 114, 114, 116, 119, 121, 122, "…", 452, 452, 453, 455, 457], "ζ = 1/2": [39, 39, 44, 44, 62, 62, 106, 106, 108, 108, 113, 113, 119, 119, 125, 125, 125, 125, 132, 132, 139, 139, 148, 148, 148, 148, 152, 152, 159, 159, 159, 159, "…", 439, 439, 446, 446, 452, 452, 452, 452, 456, 456]}, "(0, ζ, 0)": {"ζ = 0": [0, 0, 0, 67, 72, 88, 93, 101, 108, 114, 116, 117, 120, 121, 122, 122, 123, "…", 452, 452, 453, 454, 457], "ζ = 1/4*": [79, 87, 90, 97, 102, 109, 110, 111, 114, 118, 123, 123, 126, 127, 131, 134, "…", 441, 444, 444, 451, 453], "ζ = 1/2": [105, 105, 106, 106, 118, 118, 122, 122, 130, 130, 137, 137, 138, 138, 139, 139, 145, 145, 151, 151, 156, 156, 163, 163, 171, 171, 172, 172, 175, 175, "…", 418, 418, 426, 426, 429, 429, 437, 437, 440, 440]}, "(0, 0, ζ)": {"ζ = 0": [0, 0, 0, 67, 72, 88, 93, 101, 108, 114, 116, 117, 120, 121, 122, 122, 123, "…", 452, 452, 453, 454, 457], "ζ = 1/4*": [37, 38, 58, 74, 82, 84, 89, 96, 99, 111, 113, 114, 116, 121, 123, "…", 451, 452, 453, 454, 457], "ζ = 1/2": [70, 70, 70, 70, 85, 85, 86, 86, 106, 106, 108, 108, 111, 111, 124, 124, 126, 126, 134, 134, 141, 141, 148, 148, 150, 150, 153, 153, 159, 159, "…", 434, 434, 450, 450, 450, 450, 453, 453, 455, 455]}}, "density_of_states": {"bin_width_cm-1": 25, "percent_of_modes": [0, 0, 1, 2, 7, 7, 9, 8, 7, 2, 4, 6, 6, 7, 5, 7, 9, 8, 2]}, "mean_frequency_cm-1": 273, "mean_frequency_by_element_cm-1": {"Na": 141, "Li": 287, "Si": 287}, "debye_temperature_of_the_mean_frequency_K": 523, "widest_gap_cm-1": 0, "zero_point_energy_meV_per_atom": 50.7, "vibrational_free_energy_meV_per_atom": {"50 K": 51, "100 K": 49, "200 K": 39, "298 K": 20, "600 K": -79, "1000 K": -267}, "vibrational_entropy_J_per_K_mol_atoms": {"50 K": 1.1, "100 K": 5.1, "200 K": 14.7, "298 K": 22.6, "600 K": 38.6, "1000 K": 51.0}, "isochoric_heat_capacity_J_per_K_mol_atoms": {"50 K": 2.9, "100 K": 9.5, "200 K": 18.0, "298 K": 21.3, "600 K": 23.9, "1000 K": 24.6}, "isochoric_specific_heat_at_298_K_J_per_g_K": 1.0, "mean_on_site_force_constant_N_per_m": {"Na": 30, "Li": 37, "Si": 160}, "rms_displacement_along_one_axis_at_298_K_Å": {"Na": 0.142, "Li": 0.144, "Si": 0.088}, "rms_displacement_along_one_axis_at_0_K_Å": {"Na": 0.075, "Li": 0.098, "Si": 0.052}, "rms_displacement_by_axis_at_298_K_Å": {"Na": {"a": 0.122, "b": 0.145, "c": 0.155}, "Li": {"a": 0.135, "b": 0.149, "c": 0.148}, "Si": {"a": 0.089, "b": 0.088, "c": 0.088}}}, "structure": {"cell": {"a": 17.921, "b": 3.793, "c": 10.296}, "sites": [["Na", "4c", 0.0762, 0.25, 0.2494], ["Li", "4c", 0.028, 0.25, 0.5915], ["Li", "4c", 0.1873, 0.25, 0.9365], ["Li", "4c", 0.4323, 0.25, 0.5145], ["Si", "4c", 0.0547, 0.25, 0.8334], ["Si", "4c", 0.1959, 0.25, 0.4758], ["Si", "4c", 0.2488, 0.25, 0.2576], ["Si", "4c", 0.2944, 0.25, 0.64], ["Si", "4c", 0.3822, 0.25, 0.0039], ["Si", "4c", 0.3829, 0.25, 0.2416]], "relaxed_in": "r²SCAN", "starting_structure": "a calculated one from the Materials Project"}, "ground_state": {"method": "r²SCAN", "program": "dft", "energy_above_hull_meV_per_atom": 0, "magnetic_order": "none"}, "notes_on_the_results": {"notes": ["With so small a gap the electrons are smeared by 0.15 eV, as a metal's are, which can put some of them across it.", "The band gap in r²SCAN is too small for Born charges, so the LO–TO splitting is left out near Γ, and the top of each band of modes may be too low. So may the highest frequency, and any gap between the bands may be too wide or not be real.", "The zone's boundary is listed only where a wave doubles the cell. The softest mode there has 81% of its kinetic energy on Si and 10% on Na, and moves the atoms mostly along b.", "The spectrum has no gap wider than 6 cm⁻¹.", "The dispersion's lines are in the reciprocal axes of the conventional cell, and run from Γ up to the wave that doubles the primitive cell. A point with * is interpolated, which is least sure for the lowest branches, and can make a real mode imaginary. On a superlattice under 10 Å across, a low mode with * can be off by half or more, as one was in our test of HfVGe. Without the LO–TO splitting, its longitudinal modes may be too low at ζ = 0, and any interpolated point is less sure. Only the lowest and the highest modes are listed, and … stands for the rest.", "The remaining notes are on the crystal's structure and ground state.", "In r²SCAN, a gap as narrow as this crystal's is often half the real one, or less."]}, "run_times": {"this_property": ["r²SCAN single point, 183 runs: from 18 s (40 atoms, 64 k-points) to 3.3 min (80 atoms, 80 k-points) on 16 vCPUs, summing to 2.7 h.", "phonopy, phonon spectrum and thermal properties from given force constants (40 atoms): 3 s on 4 vCPUs (AMD EPYC).", "phonopy, phonon density of states from given force constants (40 atoms): 3 s on 4 vCPUs (AMD EPYC).", "phonopy, phonon dispersion from given force constants (40 atoms): 2 s on 4 vCPUs (AMD EPYC).", "Together these used 44 vCPU-hours."]}}